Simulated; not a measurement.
{"formula": "MgSe2", "space_group": "Pa-3", "property": "point defect", "of": {"defect": "Se vacancy"}, "method": {"name": "DD-RSH-CAM supercell at one k-point, with the atoms held where r²SCAN left them after a search in PBEsol, and corrected for its size", "program": "VASP 6.6.1, with our DFT code for the band gap and the permittivities, and pydefect 0.10.1 for the correction", "known_error": "Seven anion vacancies' levels were 0.2 eV from measured ones on average."}, "notes": ["Only the nearest neighbours are listed, so longer bonds may be left out.", "The remaining notes are on the crystal's structure and ground state.", "The gap in r²SCAN is typically 20 to 30% too narrow, by our tests."], "caution": "Some of these results are doubtful; see the notes after them.", "values": {"host_band_gap_eV": 3.03, "stable_charges": [0, -2], "further_charges_may_be_stable": true, "transition_levels": [{"charges": "0/-2", "above_valence_band_eV": 2.37, "below_conduction_band_eV": 0.66}]}, "structure": {"cell": {"a": 6.473}, "sites": [["Mg", "4a", 0, 0, 0], ["Se", "8c", 0.394, 0.394, 0.394]], "relaxed_in": "r²SCAN", "starting_structure": "a calculated one from the Materials Project"}, "ground_state": {"method": "r²SCAN", "program": "our DFT code", "energy_above_hull_meV_per_atom": 0, "magnetic_order": "none"}, "notes_on_the_results": {"notes": ["Charges from +2 to −2 were calculated, in a supercell of 48 atoms whose images lie 11.2 Å apart. There, at one mean-value k-point, away from Γ, VASP relaxed 14 defect structures with PBEsol, and then, with r²SCAN, the best at each charge that the defect held. A relaxation stops, often at its first step in the second functional, once it is predicted to gain under 4 meV more in the first or 8 meV in the second, and that gain is counted. One that runs out of steps may have up to 50 meV left. The size correction (after Kumagai and Oba) uses a static permittivity of 10.1.", "VASP then ran DD-RSH-CAM on three of the defect's structures and on the perfect cell, with the atoms held. Those are the states that were stable in r²SCAN or might become so, and the hybrid hasn't tested any other charge. The valence-band top is the perfect cell's highest level, moved by r²SCAN's step from its k-point to the true top, and the gap of 3.0 eV is DD-RSH-CAM's by our DFT code. DD-RSH-CAM's share of exact exchange falls from 100% at short range to 16% at long range, which is the inverse of the crystal's electronic permittivity, and is half way between at 0.4 Å.", "As the Fermi level rises through the gap, the defect's charge goes from 0 to −2. (0/−2) lies 2.37 eV above the valence-band top and 0.66 eV below the conduction-band bottom. It takes more than one electron at once, but there the charge −1 lies 0.07 eV higher, so near that a negative U isn't shown. No positive state was found to be stable in the gap.", "Counting from the valence-band top, the study from r²SCAN's energies, in HSE06's gap of 2.6 eV, has (0/−1) at 2.11 eV; (−1/−2) at 2.11 eV. That puts (0/−1) 0.53 eV and (−1/−2) 0.53 eV below HSE06's conduction-band bottom.", "At a charge of 0, its nearest Se (at first 2.38 Å away) moves about 0.45 Å inwards, and its 3 nearest Mg (at first 2.73 Å away) move about 0.2 Å outwards. At a charge of −2, one Se atom nearby moves 1.1 Å, to lie between two empty sites, and then has 4 Mg at 2.49 to 2.83 Å.", "In the study in r²SCAN, the last electron at a charge of −2 is bound hardly more deeply, if at all, than one that traps itself in the perfect crystal, which gains 0.68 eV with its self-interaction avoided. So it may belong or pass to the host, and that charge may not be stable."]}, "run_times": {"this_property": ["Our DFT code, r²SCAN DFPT permittivity and Born charges with their ground state (12 atoms, 54 k-points, further k-points of its own for the field's response): 11 s on 16 vCPUs (AMD EPYC).", "Our DFT code, RPA@r²SCAN dielectric matrix at one q-point with its ground state (12 atoms, 4 k-points, 1,131 empty bands, 150 eV screening cutoff): 21 s on 16 vCPUs (AMD EPYC).", "Our DFT code, DD-RSH-CAM single point (12 atoms, 32 k-points): 27 s on 16 vCPUs (AMD EPYC).", "Our DFT code, DD-RSH-CAM's screened stand-in single point with band energies (12 atoms, 32 k-points, bands at 2 k-points): 34 s on 16 vCPUs (AMD EPYC).", "Our DFT code, r²SCAN single point (12 atoms, 32 k-points): 5 s on 4 vCPUs (AMD EPYC).", "Our DFT code, HSE06 single point with band energies (12 atoms, 32 k-points, bands at 2 k-points): 33 s on 16 vCPUs (AMD EPYC).", "Our DFT code, r²SCAN single point with band energies (12 atoms, 5×5×5 k-mesh, bands at 4 k-points): 9 s on 4 vCPUs (AMD EPYC).", "Our DFT code, r²SCAN DFPT Γ-point phonons, permittivity and Born charges with their ground state (12 atoms, 54 k-points, further k-points of its own for the field's response): 22 s on 16 vCPUs (AMD EPYC).", "pydefect, finite-size charge corrections, 15 runs: 2 to 3 s each on 4 vCPUs, summing to 37 s.", "Its runs, timed or not, include those on the perfect crystal, and the semilocal search for the defect's structures."]}}